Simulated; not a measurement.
{"formula": "EuCdSn", "space_group": "P6_3mc", "property": "Mössbauer parameters", "of": {"nucleus": "151Eu"}, "method": {"name": "r²SCAN", "program": "dft", "known_error": "In our tests its isomer shifts missed 26 measured ones by 1.3 mm/s on average, of a range of 14."}, "notes": ["The parameters are for atoms at rest. Velocities are for the γ ray of 21.54 keV. The coupling is eQVzz, for the ground level's tabulated quadrupole moment Q of +903 mb (Stone, IAEA, INDC(NDS)-0833, 2021).", "The isomer shift is against EuF₃, from the density at the nucleus by a straight line that is fitted to the measured shifts of 26 sites. It spreads the shifts of Eu(II) about half as widely again as they are measured. For Eu(III) it has held only in oxides and a fluoride. Beside Cl and Br, r²SCAN left that ion partly divalent, and its shift 4 mm/s too low. We haven't compared this nucleus's calculated couplings with measured ones.", "Spin–orbit coupling is left out, which can move the gradients at and beside Eu and Sn. In our tests it moved some heavy elements' by next to nothing, and Bi's in Bi₂Se₃ by over half.", "The gradients are those of the magnetic state, whose order, uneven filling of the orbitals or slight distortion can give a site a gradient or an asymmetry that the structure's symmetry forbids.", "In a metal, Eu that is really trivalent or of intermediate valence can come out too nearly divalent, with a shift that is several mm/s too low.", "The remaining notes are on the crystal's structure and ground state.", "r²SCAN puts Eu's filled 4f levels too high, which narrows the gap of a compound of divalent Eu or closes it, and its volume can be 5% too small.", "r²SCAN can choose the wrong magnetic order in a metal."], "values": {"sites": {"Eu": {"isomer_shift_mm_per_s": -10.6, "quadrupole_coupling_mm_per_s": 0.02, "Vzz_1e21_V_per_m2": 0.013, "asymmetry": 0, "Vzz_axis": "along c"}}}, "structure": {"cell": {"a": 4.94, "c": 7.853}, "sites": [["Eu", "2a", 0, 0, 0], ["Cd", "2b", "1/3", "2/3", 0.2022], ["Sn", "2b", "1/3", "2/3", 0.7889]], "relaxed_in": "r²SCAN", "starting_structure": "a calculated one from the Materials Project"}, "ground_state": {"method": "r²SCAN", "program": "dft", "energy_above_hull_meV_per_atom": 0, "magnetic_order": "ferromagnetic"}, "notes_on_the_results": {"notes": ["No hyperfine field is given, since in our tests at Eu and Gd its contact part was 3 to 8 times the whole measured field.", "The remaining notes are on the crystal's structure and ground state.", "Spin–orbit coupling takes the ground state's density of states at the Fermi level from 0.14 to 0.38 per eV per atom."]}, "run_times": {"this_property": ["r²SCAN single point with electric field gradients, 2 runs (6 atoms, spin-polarised): 46 s (1,352 k-points) and 75 s (3,179 k-points) on 16 vCPUs (AMD EPYC)."]}}